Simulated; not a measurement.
{"formula": "ThWB4", "space_group": "Cmmm", "property": "orbital make-up of the electronic states", "method": {"name": "r²SCAN, with Löwdin's projections of the states", "program": "our DFT code", "known_error": "In our tests on 61 crystals, our DFT code and VASP agreed within 0.05 eV on a centre and 1 point on a share nine times in ten, but another choice of orbitals often changes a share by 10 to 60% of itself, and typically moves a centre by 0.1 eV, or by 0.3 for an early metal's d and 0.7 for a metal's p."}, "notes": ["Our DFT code projects the states on free atoms' orbitals, made orthogonal by Löwdin's method, and our own script averages over energy, so counts and shares are approximate.", "A shell's centre is the mean energy of the middle 80% of its filled states, over all its element's atoms, and its marks are the means around their 10% and 90% points. Its count includes its share of the bonds, so a formally empty shell has one too.", "Energies are from the Fermi level, and states are counted down to −12 eV, or −17 for Th 6d, W 5d and B 2p. A shell may have gaps between its marks, so its centre is a mean and needn't be a level. Weight in a distant band can pull a mark far out, and the centre too.", "Densities of states are of both spins, and are converged to about 5%, except beside narrow peaks and in dips. Those at the Fermi level are averaged over about 0.1 eV, so beside a steep edge they take in its tail.", "The rest of the states lies in shells that aren't named, such as most elements' outer s, or in no orbital, as between the atoms. Most metals' empty p shells aren't projected on, so their neighbours' counts and shares take in part of that weight.", "The d shell of Th is wide enough to take in part of the neighbours' states, so its weight in the filled states and at the Fermi level can be too high.", "The f shell of Th is empty in the free atom, so its count is mixed in from other states, and its weight in the filled states and at the Fermi level depends much on the projection."], "structure": {"cell": {"a": 7.512, "b": 9.651, "c": 3.764}, "sites": [["Th", "4i", 0, 0.1979, 0], ["W", "4g", 0.329, 0, 0], ["B", "4h", 0.1292, 0, 0.5], ["B", "4j", 0, 0.4101, 0.5], ["B", "8q", 0.2203, 0.3439, 0.5]], "relaxed_in": "r²SCAN", "starting_structure": "a calculated one from the Materials Project"}, "values": {"filled_shells": {"Th 6d": {"electrons_per_atom": 2.5, "centre_eV": -4.24, "lower_mark_eV": -9.6, "upper_mark_eV": -1.2}, "Th 5f": {"electrons_per_atom": 0.7, "centre_eV": -2.5, "lower_mark_eV": -6.6, "upper_mark_eV": -0.3}, "W 5d": {"electrons_per_atom": 4.7, "centre_eV": -3.5, "lower_mark_eV": -8.0, "upper_mark_eV": -1.0}, "B 2p": {"electrons_per_atom": 2.4, "centre_eV": -4.64, "lower_mark_eV": -9.3, "upper_mark_eV": -2.1}}, "states_at_the_fermi_level_per_eV_per_atom": 0.33, "mean_states_per_eV_per_atom_in_ranges_from_the_fermi_level": {"−1.5 to 0 eV": 0.2, "−0.3 to 0 eV": 0.27, "0 to 0.3 eV": 0.4, "0 to 1.5 eV": 0.35}, "shares_at_the_fermi_level_percent": {"W 5d": 50, "B 2p": 17, "Th 5f": 15, "Th 6d": 14, "the rest": 5}, "states_at_the_fermi_level_per_eV_per_atom_of_its_element": {"Th 6d": 0.28, "Th 5f": 0.29, "W 5d": 0.99, "B 2p": 0.083}}, "ground_state": {"method": "r²SCAN", "program": "our DFT code", "energy_above_hull_meV_per_atom": 0, "magnetic_order": "none"}, "notes_on_the_results": {"notes": ["Within 1.5 eV of the Fermi level the density of states, per eV and atom and averaged over about 0.1 eV, is highest (0.46) at +1.30 eV. Within 1.5 eV of the Fermi level it is lowest (0.069) at −0.75 eV.", "These states are calculated without spin–orbit coupling, which would split Th 5f, Th 6d and W 5d."]}, "run_times": {"this_property": ["Our DFT code, r²SCAN single point with density of states (12 atoms, 360 k-points, 2,178-point k-mesh for the density of states): 18 s on 16 vCPUs (AMD EPYC)."]}}